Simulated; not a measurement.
{"formula": "BaCa(BO3)F", "space_group": "Cm", "property": "surface energy and band edges", "of": {"face": "(0 1 0)", "termination": "O, with CaF at 0.80 Å beneath it as cut"}, "method": {"name": "r²SCAN on a slab, with HSE06 for the band edges that are marked so", "program": "dft", "known_error": "In our tests on ten faces, ionisation energies were on average 0.4 eV off in HSE06 and 0.8 in r²SCAN, and up to 1.1 and 1.7 too low (MgO), and seven faces' affinities 0.3 and 0.4 eV off on average, and up to 0.9 and 1.2; the surface energy is untested."}, "notes": ["The band edges are the crystal's own, and leave out the face's states in the gap.", "The cut parts a slightly buckled plane of atoms, and a face that ends in the whole plane can have very different values.", "The cut breaks 10.3 Ba–O (2.84 to 2.89 Å), 10.3 Ca–O (2.38 to 2.48 Å) and 5.2 Ba–F (2.94 Å) bonds per nm², for the two new faces together.", "The slab is bare and stoichiometric. A learned potential (PET-OMat) chose its cut and starting positions, from which r²SCAN relaxed it, with its middle held. A reconstruction may have been missed.", "The remaining notes are on the crystal's structure and ground state.", "The gap in r²SCAN is typically 20 to 30% too narrow, by our tests."], "values": {"surface_energy_J_per_m2": 0.92, "ionisation_energy_eV": 5.81, "electron_affinity_eV": 1.28, "ionisation_energy_hse06_eV": 6.62, "electron_affinity_hse06_eV": 0.99, "gap_at_face_eV": 4.02, "filled_surface_states_above_valence_top_eV": 0.52, "tensile_surface_stress_averaged_over_directions_N_per_m": 1.5, "outer_atoms_move_out_from_slab_middle_A": {"O": -0.3}}, "structure": {"cell": {"a": 8.765, "b": 15.895, "c": 4.416, "beta": 90.7}, "sites": [["Ba", "2a", 0, 0, 0], ["Ba", "4b", 0.0787, 0.3493, 0.9376], ["Ca", "2a", 0.3355, 0, 0.4915], ["Ca", "4b", 0.4087, 0.3056, 0.438], ["B", "2a", 0.7094, 0, 0.4642], ["B", "4b", 0.2192, 0.1629, 0.4529], ["O", "2a", 0.5911, 0, 0.6681], ["O", "4b", 0.1203, 0.0951, 0.4675], ["O", "4b", 0.1611, 0.244, 0.4469], ["O", "4b", 0.2696, 0.4252, 0.3634], ["O", "4b", 0.3756, 0.1508, 0.445], ["F", "2a", 0.3102, 0, 0.9904], ["F", "4b", 0.4001, 0.3069, 0.9365]], "relaxed_in": "r²SCAN", "starting_structure": "a calculated one from the Alexandria database", "slab": {"atoms": 63, "thickness_A": 23.8, "surface_cell": {"a": 4.42, "b": 8.76, "gamma": 90.7}}}, "ground_state": {"method": "r²SCAN", "program": "dft", "energy_above_hull_meV_per_atom": 7, "magnetic_order": "none"}, "run_times": {"this_property": ["The learned potential PET-OMat, first guess at the structure, which DFT may not use (21 atoms): 11 s on 4 vCPUs (AMD EPYC).", "The learned potential PET-OMat, screening and relaxations of candidate slabs, 5 runs (at most 128 atoms): from 3.7 min (1 face) to 19 min (12 faces) on 16 vCPUs, summing to 38 min.", "r²SCAN single point, 26 runs: from 21 s (42 atoms, 36 k-points) to 21 min (210 atoms, 24 k-points, cell with vacuum) on 16 vCPUs, summing to 1.8 h.", "r²SCAN single point, 5 runs: from 33 s to 53 s (both of those: 21 atoms, 60 k-points) on 4 vCPUs (Intel Xeon), summing to 3.5 min.", "r²SCAN relaxation in a fixed cell, 4 runs (cell with vacuum): from 34 s (42 atoms, 8 k-points, 8 steps) to 5.2 min (210 atoms, 2 k-points, 8 steps) on 16 vCPUs, summing to 8.2 min.", "r²SCAN single point with band energies, 2 runs (cell with vacuum): 2.2 min (63 atoms, 15 k-points, bands at 35 k-points) and 16 min (210 atoms, 6 k-points, bands at 14 k-points) on 16 vCPUs (Intel Xeon).", "r²SCAN single point with band energies, 2 runs (21 atoms, bands at 1 k-point): 17 s (20 k-points) and 20 s (32 k-points) on 4 vCPUs (Intel Xeon).", "HSE06 single point with band energies (21 atoms, 20 k-points, bands at 1 k-point): 31 s on 16 vCPUs (Intel Xeon).", "HSE06 single point, 2 runs (cell with vacuum): 71 s (42 atoms, 6 k-points) and 2.6 min (126 atoms, 2 k-points) on 16 vCPUs.", "Together these used 48 vCPU-hours.", "These runs were for 8 cuts of its faces together."]}}